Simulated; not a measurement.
{"formula": "Ti4Nb2Al3C3", "space_group": "C2/c", "property": "Bader charges", "method": {"name": "r²SCAN, with Bader's analysis of the density", "program": "our DFT code", "known_error": "In our tests on over 100 crystals, our DFT code's and VASP's mean charges of an element differed by 0.01 e in the median, and by about 0.3 e at most, in perchlorates, where our DFT code's match a calculation with all the electrons."}, "notes": ["A Bader charge is not an oxidation state: in a salt it's usually smaller, and in an alloy it also counts how the atoms share the space.", "Our own script averages the atoms' charges, and gives any maximum of the density on a bond between two like atoms of a non-metal or metalloid to those atoms.", "Electrons between the atoms, as in an electride, count as an atom's unless the density has a maximum there."], "structure": {"cell": {"a": 9.216, "b": 5.321, "c": 14.08, "beta": 102.61}, "sites": [["Ti", "8f", 0.1117, 0.0826, 0.0848], ["Ti", "8f", 0.2213, 0.0837, 0.4152], ["Nb", "8f", 0.0542, 0.4162, 0.9114], ["Al", "4e", 0, 0.9301, 0.25], ["Al", "8f", 0.1732, 0.4101, 0.2498], ["C", "4c", 0.25, 0.25, 0], ["C", "8f", 0.084, 0.2479, 0.5]], "relaxed_in": "r²SCAN", "starting_structure": "a calculated one from the Open Quantum Materials Database"}, "values": {"mean_charges_e": {"Ti": 1.44, "Nb": 1.1, "Al": -0.67, "C": -1.98}, "mean_basin_volumes_Å3": {"Ti": 9.9, "Nb": 14.9, "Al": 20.8, "C": 12.2}}, "ground_state": {"method": "r²SCAN", "program": "our DFT code", "energy_above_hull_meV_per_atom": 8, "magnetic_order": "none"}, "run_times": {"this_property": ["Our DFT code, r²SCAN single point with Bader charges (24 atoms, 288 k-points): 26 s on 16 vCPUs (AMD EPYC)."]}}